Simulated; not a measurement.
{"step": "HCOOH* → HCOO* + H*", "covered_by": "acac*, 5 in the cell, or 3.1 a nm²", "abbreviations": {"acac": "acetylacetonate, C5H7O2"}, "face": "Ir(111)", "about": "Part of a network of reactions for the thermal atomic layer deposition of Ir on itself. The slab was cut from the crystal at rev-vdW-DF2's lattice (a = 3.859 Å), and is 11.1 Å thick, with its lowest 67% of atoms held. In rev-vdW-DF2's tests of this slab with Cl, CO and an adatom, a finer k-mesh than the energies' moved an energy of adsorption by up to 0.02 eV (1.0%), a wider cell (where the site was the same) by 0.05 eV (2.3%), and more held layers by 0.06 eV (2.9%), where the percentages are of those energies' mean size.", "method": "Plane-wave PAW DFT in our DFT code. rev-vdW-DF2 made the structures and vibrations, from starts that learned potentials proposed, and r²SCAN+rVV10, optB88-vdW and RPBE are single points on those structures. optB88-vdW is close kin to rev-vdW-DF2, so their agreement shows little. RPBE has no dispersion, so it binds large fragments too weakly, to the slab and to each other. A star marks what is adsorbed. Energies are electronic, with no zero-point energy unless they say so. PET-MAD ran with D3 dispersion. The slab is Ir150, with its lowest 100 atoms held, in a cell of 1.61 nm² by 30 Å, with a dipole correction. Its k-mesh is 2×2 shifted for structures and 3×3 shifted for energies, which are extrapolated from a Gaussian smearing of 0.2 eV. Each energy had a search for lower electronic states. rev-vdW-DF2's also tested for a magnet, and the other methods have spin only where it found one. In a bond or a structure the slab's atoms are marked (s) and the layer's (l), and z is from the slab's highest atom under the layer alone. Atoms count as bonded within 1.22 times the sum of their covalent radii plus 0.1 Å, and hollows of different stacking aren't told apart. Wavenumbers are with the slab held still, so by the reduced mass the stretch of a bond to one of its atoms is too low, by up to about half where that atom is much the lighter. The layer is held still too, so the stretch of a heavy atom's bond to one of its light atoms can be several times too low. The layer's copies are spectators, and whatever the equation names is added to them. Every structure has that same count, which stay whole on the slab but are arranged anew, and its energy is taken against the layer alone, as its own search arranged it, which needn't be the lowest way. What is added can squeeze the spectators into the rest of a small cell, which can cost more than on a wide face at this coverage. Only a metal atom that is added, bare or in a complex, may bond to spectators, and not if one of its ligands is their like. Any other bond to one counts as another species, and so as another step. Whether such a layer would form, or last at a process's temperature, isn't tested here. Each reactant and product is at its lowest found, in a cell of its own with the whole layer.", "the_layer_alone_in_rev-vdW-DF2": {"copies_by_their_bonds": {"C to 1 Ir; O to 1 Ir (×2)": 3, "C to 1 Ir (×2); O to 1 Ir (×2)": 2}}, "search": "The learned potential PET-MAD began 18 scans and 40 guesses with the bonds half made, tried tops in 64 further arrangements of the spectators, and refined the lowest. DFT tried 3 of its lowest paths, and a lower one may exist. Moves between sites, of the spectators too, are taken to be faster than the step.", "known_errors": ["Against 15 barriers of small molecules on Ru, Rh, Ir and NiAl, derived from measurements (three are those of functionals that match molecular beams, one of them RPBE), the mean absolute error was 0.41 eV (46% of the mean size) in rev-vdW-DF2, 0.50 (55%) in r²SCAN+rVV10, 0.35 (39%) in optB88-vdW and 0.16 (18%) in RPBE. On average rev-vdW-DF2 put the 7 from the gas 0.56 eV (77%) too low, the 5 splittings on the surface 0.29 eV (31%) too low and the 3 recombinations 0.28 eV (22%) too high. In rev-vdW-DF2, 29 differences between them of over 0.2 eV (0.87 on average) were 58% off, and 86% had the right sign. So rev-vdW-DF2 missed our pass mark (0.2 eV and 25%, with differences under 50% off and 85% right in sign). RPBE met it. Trends between faces are barely tested. No measured case had a halogen, a precursor or a large ligand, or was on Mo or a silicide.", "That check is of clean faces. Among spectators only two values were checked, water's binding among O on Ru and CO's barrier to burning among O on Rh (with 0.44 of a layer, against the measured 0.5), and the mean absolute error was 0.18 eV (20% of the mean size) in rev-vdW-DF2, 0.33 (37%) in r²SCAN+rVV10, 0.18 (21%) in optB88-vdW and 0.27 (30%) in RPBE. These are too few for a pass.", "A lower arrangement may exist. A fragment that is no step's reactant has seldom had such a start.", "Of 161 random states and tops on covered faces, a search twice as long from another seed found one lower by over 0.1 eV for 29 (18%), by 1.12 eV at most, and only a higher one for 25. It found one for 1 of the 2 that had none.", "In 14 random cases with no spin in the narrower cells, VASP's r²SCAN+rVV10 gave the saddles' heights over their two ends within 0.008 eV of this program's on average (1.0% of their mean size), and 0.04 eV at worst."], "outcome": "The top is a saddle that was converged on DFT's forces, with a negative curvature along its mode. DFT relaxations from its two sides gave the structures before and after it. Those could stop at 0.05 eV/Å, so either may be a shelf and no true minimum.", "top_above_the_reactants_eV": {"covered": {"r²SCAN+rVV10": 0.59, "optB88-vdW": 0.89, "RPBE": 2.02}, "clean": {"rev-vdW-DF2": 0.39, "r²SCAN+rVV10": 0.41, "optB88-vdW": 0.37, "RPBE": 0.43}}, "top_above_the_free_molecule_eV": {"covered": {"RPBE": 1.71, "signs": "differ"}, "clean": {"rev-vdW-DF2": -0.35, "r²SCAN+rVV10": -0.55, "optB88-vdW": -0.38, "RPBE": 0.37}}, "top_above_the_products_eV": {"covered": {"r²SCAN+rVV10": 1.21, "optB88-vdW": 0.96, "RPBE": 0.88}, "clean": {"rev-vdW-DF2": 1.01, "r²SCAN+rVV10": 1.2, "optB88-vdW": 1.0, "RPBE": 0.85}}, "reaction_energy_eV": {"covered": {"rev-vdW-DF2": -0.2, "r²SCAN+rVV10": -0.62, "optB88-vdW": -0.07, "RPBE": 1.14, "range": "1.76 eV, 347% of their mean size (0.55 eV without RPBE)", "signs": "differ, but only by RPBE's"}, "clean": {"rev-vdW-DF2": -0.62, "r²SCAN+rVV10": -0.78, "optB88-vdW": -0.63, "RPBE": -0.43}}, "rise_of_the_top_from_the_clean_face_eV": {"r²SCAN+rVV10": 0.39, "optB88-vdW": 0.53, "RPBE": 1.34, "signs": "agree"}, "rates": {"about": "By transition-state theory, at kT/h over the highest in free energy of the top and the two sides, with no tunnelling, diffusion or count of equivalent paths. Where two fragments meet, a constant is per site, and is to be multiplied by both coverages. The adsorbate's atoms vibrate harmonically on a rigid slab, with imaginary modes and those under 50 cm⁻¹ raised to that, which understates the entropy of what is loosely bound. They leave out the layer's own vibrations and the entropy of its arrangements.", "°C": [200, 300, 400], "forward": {"rev-vdW-DF2_zero_point_change_to_the_top_eV": -0.17, "rev-vdW-DF2_prefactor_over_the_top_at_300_°C_per_s": "2.3e+11", "log10_rate_constant_per_s": {"rev-vdW-DF2": [4.3, 5.5, 6.4], "r²SCAN+rVV10": [6.9, 7.7, 8.3], "optB88-vdW": [3.6, 5.0, 6.0], "RPBE": [-8.4, -4.9, -2.4], "range": [15.3, 12.6, 10.7], "range_without_RPBE": [3.3, 2.7, 2.3]}}, "backward": {"rev-vdW-DF2_zero_point_change_to_the_top_eV": -0.09, "rev-vdW-DF2_prefactor_over_the_top_at_300_°C_per_s": "1.7e+13", "log10_rate_constant_per_s": {"rev-vdW-DF2": [3.2, 5.0, 6.3], "r²SCAN+rVV10": [1.2, 3.4, 4.9], "optB88-vdW": [3.9, 5.6, 6.8], "RPBE": [4.8, 6.3, 7.4], "range": [3.6, 2.9, 2.5], "range_without_RPBE": [2.7, 2.2, 1.9]}}, "from_the_gas": {"about": "Of an ideal gas that is trapped at every collision, and then either leaves or takes this step, on 15 sites a nm². It assumes a free way to where the path begins, which may be a ready hole in the layer, so the real chance may be orders of magnitude lower.", "collisions_per_site_and_s_at_10_Pa": [12000.0, 11000.0, 10000.0], "log10_chance_per_collision_if_the_way_in_is_free": {"rev-vdW-DF2": [-5.0, -4.8, -4.6], "r²SCAN+rVV10": [-1.7, -2.1, -2.3], "optB88-vdW": [-4.9, -4.8, -4.6], "RPBE": [-21.6, -18.5, -16.3], "range": [19.9, 16.4, 14.0], "range_without_RPBE": [3.3, 2.7, 2.3]}}}, "in_rev-vdW-DF2": {"apart": {"HCOOH*": "it lies clear of the slab", "H*": "H to 1 Ir", "HCOO*": "O to 1 Ir (×2)"}, "along_the_path": {"before": {"eV_against_the_top_on_the_structures_mesh": -0.03, "parting_O4–H5_Å": 1.07, "bonded": "O to 1 Ir"}, "top": {"eV_against_the_top_on_the_structures_mesh": 0.0, "parting_O4–H5_Å": 1.25, "bonded": "O to 1 Ir; H to 1 Ir"}, "after": {"eV_against_the_top_on_the_structures_mesh": -0.95, "parting_O4–H5_Å": 2.77, "bonded": "O to 1 Ir (×2); H to 1 Ir"}}, "at_the_top": {"bonds_to_the_slab_Å": {"O1–Ir(s)": [2.14], "H5–Ir(s)": [1.82]}, "own_bonds_Å": {"O1–C2": 1.25, "C2–H3": 1.11, "C2–O4": 1.28, "O4–H5": 1.25}, "bader_charge_e": -0.22, "bader_charges_e": {"O1": -1.09, "C2": 1.59, "H3": 0.04, "O4": -1.1, "H5": 0.33}, "work_function_eV": {"the_layer_alone": 3.24, "with_it": 3.25}, "wavenumbers_cm-1": "838i 104 141 177 262 298 349 703 728 955 1055 1291 1359 1610 2871", "to_the_nearest_spectators_Å": ["O1–H(l) 2.30", "O4–H(l) 2.32", "C2–H(l) 2.53"], "structure_Å": "O1 0.00 0.00 2.04; C2 0.19 -0.88 2.91; H3 -0.15 -0.62 3.94; O4 0.72 -2.03 2.80; H5 1.08 -2.20 1.61; Ir(s) 0.20 0.03 -0.09; Ir(s) 1.57 -2.30 -0.14; H(l) -0.89 1.72 3.28; H(l) -0.71 -3.26 4.14; H(l) 2.08 0.80 3.10"}}, "notes": ["HCOOH* is bound differently on the clean face (O to 1 Ir), so the two faces' values are of unlike states.", "Some of the clean face's values are from a cell of another width."], "doubts": ["The barrier to getting through the layer from the gas has no estimate here, and may be what limits this step."], "run_times": ["a search for a fragment's layers with the learned potential PET-MAD (276 atoms): 7,503 s on 16 vCPUs (AMD EPYC).", "anneals by molecular dynamics, and relaxations with a learned potential, and not DFT (220 atoms): 168 s on one shared H100.", "relaxations with a learned potential, and not DFT (220 atoms): 5 s on one shared H100.", "rev-vdW-DF2 relaxation of a slab in our DFT code, 5 runs (220 atoms): 433 to 1,632 s each on 16 vCPUs (AMD EPYC, Intel Xeon).", "a run of our DFT code that needed more memory (220 atoms): 724 s on 32 vCPUs (AMD EPYC).", "rev-vdW-DF2 single point on a slab in our DFT code, with a search for lower electronic states (220 atoms): 925 s on 60 vCPUs (Intel Xeon).", "a search for a fragment's poses with the learned potential PET-MAD (155 atoms): 1,364 s on 16 vCPUs (AMD EPYC).", "a search for a step's saddles with the learned potential PET-MAD, 2 runs (155 to 225 atoms): 3,084 to 4,494 s each on 16 vCPUs (AMD EPYC, Intel Xeon).", "a search for a fragment's poses among spectators with the learned potential PET-MAD (225 atoms): 2,073 s on 16 vCPUs (AMD EPYC).", "rev-vdW-DF2 search for a saddle and its ends in our DFT code, with the learned potential PET-MAD choosing the steps (225 atoms): 4,612 s on 16 vCPUs (Intel Xeon).", "rev-vdW-DF2 single point on a slab in our DFT code, with a search for lower electronic states, 2 runs (220 to 225 atoms): 841 to 3,268 s each on 32 vCPUs (AMD EPYC, Intel Xeon).", "r²SCAN+rVV10 single point on a slab in our DFT code, with a search for lower electronic states, 2 runs (220 to 225 atoms): 532 to 535 s each on 32 vCPUs (AMD EPYC).", "optB88-vdW single point on a slab in our DFT code, with a search for lower electronic states, 2 runs (220 to 225 atoms): 165 to 193 s each on 32 vCPUs (AMD EPYC, Intel Xeon).", "RPBE single point on a slab in our DFT code, with a search for lower electronic states, 2 runs (220 to 225 atoms): 117 to 128 s each on 32 vCPUs (AMD EPYC).", "rev-vdW-DF2 single point on a slab in our DFT code, with a search for lower electronic states (220 atoms): 176 s on 16 vCPUs (AMD EPYC).", "rev-vdW-DF2 force constants of an adsorbate by finite differences in our DFT code (225 atoms): 3,861 s on 16 vCPUs (Intel Xeon)."]}